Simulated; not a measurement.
{"formula": "CaLa2S2F4", "space_group": "I4/mmm", "property": "band gap under pressure", "method": {"name": "r²SCAN, from cells of slightly less and more volume with the shape and atoms relaxed, at 0 K", "program": "dft", "known_error": "In our tests of r²SCAN on nine mostly stiff crystals without moments, the gap's dE/d ln V was on average 1.0 eV from the measured one and its dE/dP 7 meV per GPa, though a soft crystal's error per GPa can be many times that."}, "notes": ["The remaining notes are on the crystal's structure and ground state.", "The gap in r²SCAN is typically 20 to 30% too narrow, by our tests."], "values": {"gap_slope_with_pressure_meV_per_GPa": -18.0, "gap_slope_with_log_volume_eV": 1.71, "least_direct_gap_slope_with_log_volume_eV": 1.71, "hydrostatic_bulk_modulus_GPa": 94.8}, "structure": {"cell": {"a": 3.995, "c": 19.458}, "sites": [["Ca", "2a", 0, 0, 0], ["La", "4e", 0, 0, 0.3482], ["S", "4e", 0, 0, 0.1956], ["F", "8g", 0, 0.5, 0.0675]], "relaxed_in": "r²SCAN", "starting_structure": "a calculated one, made by putting other elements into a structure from the Materials Project or the Crystallography Open Database and relaxing it with the learned potential PET-OMat"}, "ground_state": {"method": "r²SCAN", "program": "dft", "energy_above_hull_meV_per_atom": 5, "band_gap_eV": 2.15, "magnetic_order": "none"}, "notes_on_the_results": {"notes": ["With 2% less and more volume (steps of 0.02 in ln V), and the shape and atoms relaxed, the pressure changes by +1.98 and −1.81 GPa, which is a bulk modulus of 94.8 GPa. Each 1% of volume changes a by 0.31% and c by 0.38%.", "The r²SCAN gap changes by −36 meV when squeezed and by +32 meV when stretched, so dE/d ln V is 1.71 eV and dE/dP is −18.0 meV per GPa.", "The gap stays direct, so the least direct gap has nearly the same slope."]}, "run_times": {"this_property": ["r²SCAN relaxation in a fixed cell, 5 runs (9 atoms, 256 k-points): from 10 s to 17 s (both of those: 4 steps) on 4 vCPUs (AMD EPYC), summing to 64 s.", "r²SCAN single point with band energies, 3 runs (9 atoms, 64 k-points): from 5 s to 11 s (both of those: bands at 29 k-points) on 4 vCPUs (AMD EPYC), summing to 26 s.", "Together these used 6.0 vCPU-minutes."]}}